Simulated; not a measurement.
{"material": "amorphous Al₃₇Si₃₃B₃₀ oxynitride with 24% N", "nominal_atomic_percent": {"Al": 14.88, "B": 12.06, "N": 14.35, "O": 45.44, "Si": 13.27}, "how_its_cells_were_made": "The learned potential PET-MAD-S 1.6 cooled 6 melts of about 99 atoms (starting temperature 3900 to 4300 K) at 110 to 120 K/ps, with its pressure corrected to DFT's, to 45% of their starting temperature, and then to 300 K in a few ps. VASP, in r²SCAN+rVV10 without spin, then relaxed each glass's atoms and volume at 0 K. Springs kept the hot anions from pairing. So fast a quench leaves more disorder than a real glass has, and the composition may really crystallise or unmix.", "cell": "Number 4 of 6. One cell's values scatter about the glass's.", "atoms_in_the_cell": {"Al": 14, "B": 12, "N": 14, "O": 44, "Si": 13}, "structure": {"method": "A learned potential's quench, last relaxed in r²SCAN+rVV10 by our DFT code.", "cubic_cell_side_angstrom": 10.627, "positions_angstrom": {"Al": [[10.22, 10.17, 10.43], [0.8, 2.72, 0.16], [3.73, 0.86, 6.97], [2.83, 6.72, 2.97], [4.63, 1.7, 3.12], [2.05, 6.31, 7.48], [7.4, 6.24, 9.14], [0.89, 5.82, 5.01], [4.96, 8.94, 3.28], [5.74, 10.62, 0.83], [9.5, 3.68, 4.64], [7.21, 0.71, 9.11], [9.48, 0.75, 6.51], [5.87, 3.11, 0.41]], "B": [[4.79, 9.7, 8.98], [3.4, 9.15, 7.01], [3.75, 5.61, 5.25], [3.52, 7.59, 8.77], [10.11, 9.05, 2.46], [2.73, 3.03, 8.65], [5.71, 2.6, 5.6], [1.19, 10.0, 6.58], [0.91, 4.53, 2.81], [5.67, 6.23, 6.96], [2.23, 2.72, 2.17], [8.6, 1.26, 3.98]], "N": [[2.61, 1.74, 8.08], [7.16, 2.59, 9.52], [10.55, 9.98, 5.93], [3.02, 7.87, 7.48], [8.91, 3.81, 8.07], [4.11, 8.53, 9.67], [8.61, 6.43, 7.65], [3.34, 8.33, 3.8], [1.22, 5.81, 3.24], [2.58, 10.02, 5.98], [5.8, 5.77, 8.32], [4.42, 9.93, 7.6], [0.01, 10.04, 1.56], [5.68, 10.58, 9.66]], "O": [[0.15, 8.62, 3.58], [0.59, 5.54, 8.01], [3.23, 6.2, 9.05], [8.43, 10.56, 4.05], [9.75, 3.13, 0.12], [4.65, 1.89, 5.94], [5.9, 2.66, 4.14], [3.71, 3.87, 8.15], [1.9, 3.4, 9.66], [4.77, 5.59, 6.15], [4.92, 9.17, 1.5], [7.89, 1.2, 7.45], [4.8, 4.31, 10.45], [8.77, 7.97, 5.29], [0.1, 3.62, 3.45], [7.15, 10.52, 1.79], [1.57, 3.85, 1.68], [1.25, 10.1, 7.95], [7.97, 4.35, 4.17], [3.16, 7.16, 1.29], [8.16, 9.04, 7.59], [2.6, 9.83, 0.91], [4.38, 0.05, 3.81], [8.0, 5.09, 10.29], [1.85, 0.09, 3.44], [6.62, 3.18, 6.44], [5.16, 1.63, 1.38], [6.62, 3.8, 1.82], [7.48, 7.84, 9.83], [3.89, 5.65, 3.93], [10.13, 8.63, 9.59], [10.58, 1.67, 7.46], [6.58, 8.72, 3.7], [9.18, 1.9, 5.1], [8.83, 8.59, 2.3], [1.69, 1.63, 1.44], [8.52, 10.39, 9.79], [10.16, 4.83, 5.81], [8.17, 2.06, 2.98], [6.42, 7.28, 6.43], [3.18, 2.64, 3.07], [0.64, 7.37, 5.78], [2.44, 5.5, 5.89], [0.56, 0.98, 9.93]], "Si": [[9.75, 5.22, 7.43], [8.59, 3.7, 9.82], [7.56, 2.84, 7.74], [8.58, 8.78, 9.17], [7.7, 9.54, 2.92], [2.91, 9.85, 4.29], [1.55, 10.62, 1.85], [3.62, 8.55, 0.67], [1.11, 1.05, 8.37], [10.3, 8.5, 5.14], [4.46, 5.01, 9.05], [7.19, 3.37, 3.2], [7.98, 7.65, 6.67]]}}, "density": {"method": "The volume that VASP's r²SCAN+rVV10 gave after the learned potential's quench.", "known_error": "It was 4% from the measured density (root mean square) in 45 oxide glasses and dense films.", "g_per_cm3": 2.45}, "thermal_conductivity": {"method": "Calculated by the harmonic theory of Allen and Feldman, in r²SCAN+rVV10 without spin, by our plane-wave PAW DFT code. That relaxed the cell's atoms again at its volume, to 0.003 eV/Å, and found its force constants by perturbation theory, at 500 eV and Γ. They were interpolated to 4×4×4 wavevectors, with the long-ranged forces of the Born charges. A mode's diffusivity sums its couplings to the others by the heat flux, and we gave that sum's delta function a Gaussian's standard deviation of 1.8 meV, which is four spacings of the lower half of the modes. The modes have Bose–Einstein statistics, and the structure is frozen at every temperature. Anharmonicity, the long free paths of sound waves, any electrons' heat and a film's interfaces are left out.", "known_error": "It usually reads low, and it failed its check on films. For about 55 bulk oxide glasses at room temperature, it gave a median 0.8 of the measured value, and 0.65 to 1.1 for eight in ten. About a quarter of those were measured as diffusivities, which we multiplied by our own heat capacities. For 19 oxide and nitride films the median was 0.8 too, but that range was 0.5 to 1.6, and it predicted the changes between one laboratory's films no better than assuming none. In–Zn and In–Ga–Zn oxides read 0.45 to 0.75, and no oxide of Hf or Zr could be checked. Other temperatures are nearly unchecked, and the cold values can be much lower still, as Si₃N₄'s was at 100 K.", "at_300_k_w_per_m_k": 0.871, "along_x_y_and_z_at_300_k_w_per_m_k": [0.918, 0.832, 0.863], "by_temperature_w_per_m_k": {"100 K": 0.388, "150 K": 0.566, "200 K": 0.698, "250 K": 0.797, "300 K": 0.871, "400 K": 0.973, "500 K": 1.04, "600 K": 1.08}}, "dielectric_response": {"method": "Perturbation theory in r²SCAN+rVV10 by our DFT code, on a shifted 2×2×2 mesh, with the ions' part from the harmonic modes at Γ. One soft mode can dominate that part in a cell.", "known_error": "These weren't themselves checked against measurements. In 356 oxide cells both constants were a median 2% above those of a method in VASP, whose static constant erred by about 25% against measured oxides. That one was 1.6 to 1.8 times too high for five of nine films with much La or Zr, and only 0.4 to 0.6 of the four highest measured constants, those of Nb₂O₅, SrTa₂O₆, LaLuO₃ and a bismuth borate.", "electronic_dielectric_constant": 2.64, "static_dielectric_constant": 5.62, "mean_born_charges_e": {"Al": 2.68, "B": 2.06, "N": -1.98, "O": -1.7, "Si": 3.08}}, "run_times": ["r²SCAN+rVV10 relaxation, perturbation theory with a field and Allen–Feldman sums in our DFT code (97 atoms): 361 s on 16 vCPUs (AMD EPYC)."]}